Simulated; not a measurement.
{"formula": "Pr3Si2", "space_group": "P4/mbm", "property": "optical response and colour of a metal", "method": {"name": "r²SCAN", "program": "our DFT code", "known_error": "In our tests on 21 metals, its reflectance near 633 nm missed the measured one by 4 percentage points in the median, but by 19 to 28 in copper, TiN and AuAl₂, and in an earlier test by 38 in VN."}, "notes": ["The spectrum is that of independent particles, without local fields or spin–orbit coupling. The free electrons' damping isn't calculated, but taken as 0.1 eV. The transitions between bands are smeared by 0.1 eV, and their lifetimes, which would smooth peaks and dips, are left out.", "A reflectance is a flat surface's at normal incidence, and the colour is that of its mirror reflection in daylight. They and ε are means over polarisations. The film is free-standing and has that mean ε, and the sunlight is AM1.5G. The sphere is far smaller than the wavelength, and a value for a range is a mean over photon energy.", "These are the figures of the magnetic order that is given, and can change much with that order. The plasma energy and colour can be far off if the moments are false. Its magnetic order, with its orbitals, has less symmetry than the structure, and so adds to any difference between polarisations. Domains, or warmth, would average that part out. The 4f electrons of Pr are held in the core, so every transition from or to them is missing.", "The lowest plasmon is taken as the first energy at which ε₁ rises through zero with an ε₂ under 2, or under 5 if that zero is sharp. The strongest peak of energy loss can lie far higher. Over 8 eV ε₁ often grazes zero, so the plasmon can be many eV wide, and another zero could have counted. Its energy hasn't been tested against measurement.", "The remaining notes are on the crystal's structure and ground state.", "Pr is calculated as trivalent, with its 4f electrons held in the core, so their moment and levels are left out. Its PAW file is pslibrary's, regenerated with an added f projector that was set by agreement with VASP."], "caution": "The crystal's structure or ground state is in some doubt; see the notes after the results.", "structure": {"cell": {"a": 7.865, "c": 4.402}, "sites": [["Pr", "2a", 0, 0, 0], ["Pr", "4h", 0.1767, 0.6767, 0.5], ["Si", "4g", 0.3903, 0.8903, 0]], "relaxed_in": "r²SCAN", "starting_structure": "a calculated one from the Materials Project"}, "values": {"unscreened_plasma_energy_of_free_electrons_eV": 2.17, "polarisation_of_plasmon_and_onset": "none, as they are those of the mean ε", "lowest_plasmon_eV": 13.35, "interband_onset_eV": null, "reflectance_percent": {"450 nm": 42, "550 nm": 44, "633 nm": 47, "650 nm": 48}, "permittivity_at_633_nm": {"ε1": 1.6, "ε2": 15}, "interband_ε2": {"0.5 eV": 44, "0.75 eV": 40, "1 eV": 36, "1.25 eV": 27, "1.5 eV": 19, "2 eV": 15, "3 eV": 11, "5 eV": 10}, "colour_CIELAB": {"L*": 73, "a*": 2, "b*": 4, "C*": 4}, "sunlight_absorbed_by_an_opaque_piece_percent": 49, "daylight_through_a_10_nm_film_percent": 32, "width_of_hyperbolic_range_eV": 0.0, "absorption_of_a_small_sphere_in_water_um2_per_um3": {"400 to 700 nm": 17, "700 to 1350 nm": 6.3}, "mean_interband_ε2_from_800_to_2500_nm": 33}, "ground_state": {"method": "r²SCAN", "program": "our DFT code", "energy_above_hull_meV_per_atom": 0, "magnetic_order_without_4f_moments": "ferromagnetic"}, "notes_on_the_results": {"notes": ["The free electrons' plasma energy is 2.17 eV (2.2 across c and 2.1 along c). The mean ε₁ first rises through zero at 0.36 eV, but with an ε₂ of 60 that is too damped to count as a plasmon. The lowest zero that is sharp, or has little loss, is the plasmon at 13.35 eV.", "The mean ε₂ of the transitions between bands is already over 1 at 0.3 eV, the lowest energy that is looked at, so no onset is given. A clear window, in which it stays under 1 just above the plasmon, is looked for only where the plasmon lies under 5 eV.", "At 633 nm, depending on the polarisation, it reflects 49% across c and 45% along c, a contrast of 4 points.", "The absorption of a small sphere of it in water has no strong, clear peak between 0.5 and 5 eV, but rises to 52 μm² per μm³ by 5 eV. The sphere's plasmon needs ε₁ near −3.5 and a small ε₂.", "From 1.40 eV to 1.77 eV, ε₁ is negative for one polarisation and positive for another, and that is the widest of several such stretches. But to count as hyperbolic it has to be larger in size than ε₂ in both, and no such range is 0.05 eV wide. Within that stretch it comes nearest at 1.55 eV, where ε is 2.5 + 19i across c and −2.4 + 18i along c.", "The remaining notes are on the crystal's structure and ground state.", "DFT often gives a metal weak moments, outside its 4f shells, that the real one lacks, so this one's may not be real.", "In its magnetic order, a distortion shifts atoms by up to 0.01 Å, which is averaged out in the structure that is given."]}, "run_times": {"this_property": ["Our DFT code, r²SCAN single point with independent-particle optics (10 atoms, 350 k-points, 105 empty bands, spin-polarised): 20 min on 16 vCPUs (AMD EPYC)."]}}